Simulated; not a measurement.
{"formula": "Eu2Ni12P7", "space_group": "P-6", "property": "magnetic moments under pressure", "method": {"name": "r²SCAN, from cells of slightly less and more volume with the shape and atoms relaxed, at 0 K", "program": "dft", "known_error": "In our tests of r²SCAN on three strongly magnetic metals, the net moment's fall with pressure was within 12% of the measured one in two of them, but three times too small in YFe₂, and in 29 crystals whose d ln m/d ln V was 1 or more, another meta-GGA found no magnetic order in half, and typically differed by a factor of two in the rest."}, "notes": ["The remaining notes are on the crystal's structure and ground state.", "r²SCAN puts Eu's filled 4f levels too high, which narrows the gap of a compound of divalent Eu or closes it, and its volume can be 5% too small. It also binds trivalent Eu too weakly, by about 0.6 eV for each Eu atom beyond its usual error, in our test against measurement.", "r²SCAN can choose the wrong magnetic order in a metal."], "values": {"log_moment_slope_with_log_volume": 0.01, "hydrostatic_bulk_modulus_GPa": 166}, "structure": {"cell": {"a": 9.049, "c": 3.69}, "sites": [["Eu", "1a", 0, 0, 0], ["Eu", "1d", "1/3", "2/3", 0.5], ["Ni", "3j", 0.0965, 0.391, 0], ["Ni", "3j", 0.3948, 0.2128, 0], ["Ni", "3k", 0.0457, 0.7599, 0.5], ["Ni", "3k", 0.5482, 0.1242, 0.5], ["P", "1e", "2/3", "1/3", 0], ["P", "3j", 0.073, 0.6307, 0], ["P", "3k", 0.2664, 0.0381, 0.5]], "relaxed_in": "r²SCAN", "starting_structure": "a calculated one from the Materials Project"}, "ground_state": {"method": "r²SCAN", "program": "dft", "energy_above_hull_meV_per_atom": 47, "magnetic_order": "ferrimagnetic", "kind_of_order_is_decided_in_this_method": false}, "notes_on_the_results": {"notes": ["With 2% less and more volume (steps of 0.02 in ln V), and the shape and atoms relaxed, in the same magnetic order, the pressure changes by +3.49 and −3.14 GPa, which is a bulk modulus of 166 GPa. Each 1% of volume changes a by 0.30% and c by 0.40%.", "The integral of the spin density's size, which is 0.68 μB per atom, changes by −0.01% when squeezed and by +0.02% when stretched, so d ln m/d ln V is 0.01. The net moment changes by +0.029 and −0.037 μB per formula unit.", "The remaining notes are on the crystal's structure and ground state.", "Its opposed Eu moments are equal, as in an antiferromagnet, and it counts as ferrimagnetic only because no symmetry relates their sites."]}, "run_times": {"this_property": ["r²SCAN relaxation in a fixed cell, 7 runs (21 atoms, 504 k-points, spin-polarised): from 81 s to 3.3 min (both of those: 4 steps) on 16 vCPUs (AMD EPYC), summing to 15 min."]}}